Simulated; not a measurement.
{"formula": "SrCuN", "space_group": "Pnma", "property": "relaxed structure and formation energy", "method": {"name": "r²SCAN", "program": "dft", "known_error": "On compounds other than oxides and halides in our tests, it missed measured formation enthalpies by 0.06 eV per atom and volumes by 1.6% on average. Its competing phases and elements may have used any of our builds. Put on one zero, their energies agreed within 0.13 meV per atom in nine of ten, but about one magnetic run in fifty ended in another state."}, "notes": ["A learned potential took the relaxation's first steps, and DFT finished it. No distortion of lower symmetry was looked for, except any that an order of spins or orbitals brings, so the crystal may be unstable against one.", "The hull is built from a list of measured and predicted phases of these elements, in the same method. Most of those were relaxed by a learned potential and then loosely by DFT, which in a few left the potential's cell as it was.", "In our tests the cohesive energies of 22 transition metals missed by 0.4 eV per atom on average, and a compound carries its elements' errors in proportion.", "A label such as Sr1 counts that element's sites, in the structure's order.", "The formation energy is relative to fcc Sr (ferromagnetic in r²SCAN, unlike the real metal; the moments lower that metal by about 8 meV per Sr atom), fcc Cu and N₂ molecules."], "caution": "Some of these results are doubtful; see the notes after them.", "structure": {"cell": {"a": 9.035, "b": 13.188, "c": 5.362}, "sites": [["Sr", "4c", 0.0199, 0.25, 0.0032], ["Sr", "8d", 0.1613, 0.5863, 0.5169], ["Cu", "4a", 0, 0, 0], ["Cu", "8d", 0.176, 0.1572, 0.5166], ["N", "4c", 0.2557, 0.25, 0.2878], ["N", "8d", 0.0868, 0.0803, 0.7611]], "relaxed_in": "r²SCAN", "before_relaxation": {"source": "a measured one from the Crystallography Open Database", "space_group": "Pnma", "cell": {"a": 9.045, "b": 13.234, "c": 5.388}, "sites": [["Sr", "4c", 0.0226, 0.25, 0.002], ["Sr", "8d", 0.1597, 0.5866, 0.5157], ["Cu", "4a", 0, 0, 0], ["Cu", "8d", 0.1796, 0.1564, 0.5129], ["N", "4c", 0.2576, 0.25, 0.2844], ["N", "8d", 0.0871, 0.0799, 0.7566]]}}, "values": {"formation_energy_eV_per_atom": -0.55, "energy_above_hull_meV_per_atom": 0, "cohesive_energy_eV_per_atom": 4.04, "band_gap_eV": 0.36, "gap_is_direct": true, "least_direct_gap_eV": 0.36, "density_g_per_cm3": 5.15, "volume_Å3_per_atom": 17.75, "magnetic_order": "none", "dimensions_of_bonding": 3, "is_polar": false, "nearest_neighbours_Å": {"Cu–N": 1.84, "Sr–N": 2.62}, "neighbours": {"Sr1": "4 N (1 at 2.62, 1 at 2.64 and 2 at 2.66 Å) and 8 Cu at 3.21 to 3.34 Å", "Sr2": "4 N at 2.65 to 2.71 Å and 7 Cu at 3.18 to 3.33 Å [SrN₄ tetrahedron, angles 92 to 123°]", "Cu1": "2 N at 1.84 Å (180° apart) and 8 Sr at 3.18 to 3.33 Å", "Cu2": "2 N at 1.84 and 1.88 Å (173° apart), 1 Cu at 2.45 Å and 7 Sr at 3.19 to 3.34 Å", "N1": "2 Cu at 1.88 Å (81° apart) and 4 Sr (1 at 2.62, 1 at 2.64 and 2 at 2.71 Å) [NCu₂Sr₄ octahedron, angles 81 to 106°]", "N2": "2 Cu at 1.84 Å (178° apart) and 4 Sr (1 at 2.65, 2 at 2.66 and 1 at 2.69 Å) [NCu₂Sr₄ octahedron, angles 85 to 94°]"}, "shortest_distances_of_other_pairs_Å": {"Sr–Sr": 3.6}, "lowest_mixture_of_other_formulas": [{"formula": "Sr6Cu3N5", "space_group": "P4_2mc", "share_of_atoms": 0.667, "formation_energy_eV_per_atom": -0.617, "structure_is_from": "the Materials Project"}, {"formula": "Cu", "share_of_atoms": 0.191}, {"formula": "SrN2", "space_group": "I4/mmm", "share_of_atoms": 0.143, "formation_energy_eV_per_atom": -0.654, "structure_is_from": "the Materials Project"}], "energy_above_that_mixture_meV_per_atom": -45}, "measured": ["Measured at an unlisted temperature: a = 9.045 Å, b = 13.234 Å and c = 5.388 Å (DiSalvo et al., Journal of Alloys and Compounds, 1997; COD 1005038). The relaxed volume is 0.9% smaller. In the measured cell, the relaxed fractional coordinates put every atom within 0.04 Å of its measured place.", "Measured: volume 17.92 Å³/atom (diffraction)."], "notes_on_the_results": {"notes": ["With a gap as narrow as this crystal's, r²SCAN can put the wrong valley lowest, as it does in Ge.", "Through its 4 N, each Sr shares edges with 2 Sr, and corners with 8 Sr (Sr–N–Sr 89 to 178°). That count leaves out Cu.", "Another structure of this formula, one built by analogy with a form of BaCuN, in space group C2/c, lies 3 meV per atom above the crystal, which counts as a tie, and has nearly the same volume.", "The relaxed crystal is itself among the listed phases, one from the Materials Project, and the Materials Project or the COD lists a sample in its space group.", "No moments survive from a start with parallel spins.", "The band gap is direct, at Γ.", "In r²SCAN, a gap as narrow as this crystal's is often half the real one, or less."]}, "run_times": {"relaxation_and_ground_state": ["The learned potential PET-MAD, first guess at the structure, which DFT may not use (36 atoms): 13 s on 4 vCPUs (Intel Xeon).", "r²SCAN single point, 4 runs (36 atoms): from 16 s (16 k-points, spin-polarised) to 24 s (24 k-points, spin-polarised, light settings) on 16 vCPUs (AMD EPYC), summing to 83 s.", "r²SCAN single point (36 atoms, 24 k-points, light settings): 20 s on 4 vCPUs (AMD EPYC).", "r²SCAN relaxation (36 atoms, 36 k-points, 4 steps): 25 s on 16 vCPUs (AMD EPYC).", "r²SCAN single point with band energies, 2 runs (36 atoms, 36 k-points): 15 s (bands at 4 k-points) and 42 s (bands at 67 k-points) on 16 vCPUs (AMD EPYC).", "Together these used 46 vCPU-minutes."]}}